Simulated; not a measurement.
{"formula": "AgF", "space_group": "Fm-3m", "property": "relaxed structure and ground state", "method": {"name": "PBE", "program": "dft", "in_general": "The crystal is relaxed with density functional theory in a plane-wave PAW code, using PBE, a GGA functional, with spin. DFT starts from a learned potential's guess (PET-MAD or PET-OMat) where that lies near the starting structure, and from the starting structure too where the guess goes far. A few collinear magnetic orders are tried wherever a moment survives, and the relaxation keeps the starting symmetry unless such an order lowers it. All this is at 0 K, for perfectly ordered crystals, without zero-point energy, spin–orbit coupling, a Hubbard U or long-range dispersion forces."}, "structure": {"cell": {"a": 5.024}, "sites": [["Ag", "4a", 0, 0, 0], ["F", "4b", 0.5, 0.5, 0.5]], "relaxed_in": "PBE", "starting_structure": "a measured one from the Crystallography Open Database", "before_relaxation": {"space_group": "Fm-3m", "cell": {"a": 4.92}, "sites": [["Ag", "4a", 0, 0, 0], ["F", "4b", 0.5, 0.5, 0.5]]}}, "values": {"volume_Å3_per_atom": 15.85, "density_g_per_cm3": 6.64, "formation_energy_eV_per_atom": -0.928, "band_gap_eV": 0.0, "magnetic_order": "none"}, "measured": ["Measured at an unlisted temperature: a = 4.920 Å (Wyckoff, Crystal Structures, volume 1, 1963; COD 9008598). The relaxed volume is 6.5% larger."], "notes_on_the_results": {"notes": ["Relaxed AgF: space group Fm-3m, 2 atoms in the primitive cell, 15.85 Å³ per atom, 6.64 g/cm³", "Neighbours: Ag has 6 F at 2.51 Å [AgF₆ octahedron]. F has 6 Ag at 2.51 Å. The shortest Ag–Ag distance is 3.55 Å.", "Formation energy: −0.928 eV per atom, from fcc Ag (space group Fm-3m) and F₂ molecules.", "Magnetism: no moments. No lower state came from starting with parallel or opposed spins.", "Band gap (PBE): none, as the valence and conduction bands overlap, by at least 0.33 eV. The density of states at the Fermi level, averaged over about 0.1 eV, is 0.17 per eV per atom."]}, "run_times": {"this_calculation": ["PBE single point, 6 runs: from 1 s (2 atoms, 8×8×8 k-mesh, light settings) to 22 s (4 atoms, 256 k-points, spin-polarised, light settings) on 4 vCPUs (Intel Xeon), summing to 35 s.", "PBE relaxation, 3 runs (2 atoms): from 10 s (14×14×14 k-mesh, 3 steps) to 24 s (14×14×14 k-mesh, 5 steps) on 4 vCPUs (Intel Xeon), summing to 50 s.", "PBE single point with band energies, 3 runs (2 atoms, 11×11×11 k-mesh): from 2 s (bands at 16 k-points) to 4 s (bands at 692 k-points) on 4 vCPUs (Intel Xeon), summing to 10 s.", "Together these used 6.3 vCPU-minutes."]}}